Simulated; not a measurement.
{"formula": "Y2H2TeSe", "space_group": "P-3m1", "property": "effective masses", "method": {"name": "r²SCAN without spin–orbit coupling or phonons, as the bare bands' conductivity masses, averaged over each edge's carriers at 300 K", "program": "The DFT code and BoltzTraP2 26.3.1", "known_error": "In our tests against HSE06 with spin–orbit coupling, r²SCAN's mean masses were 8% off for the electrons of 12 semiconductors and 13% off for the holes of nine, which were mostly too light."}, "notes": ["A carrier's mass is the harmonic mean over directions.", "The distance to the next band is the least at one k-point, among the states within 0.1 eV of the edge.", "Spin–orbit coupling on its heavy atoms can change the masses markedly.", "Spin–orbit coupling splits a degenerate valence top, and can make the holes' density-of-states mass lighter.", "The remaining notes are on the crystal's structure and ground state.", "The gap in r²SCAN is typically 20 to 30% too narrow, by our tests.", "With spin–orbit coupling a gap in r²SCAN is usually too narrow, so it needn't be nearer the real one than the gap without."], "structure": {"cell": {"a": 3.919, "c": 8.211}, "sites": [["Y", "2d", "1/3", "2/3", 0.265], ["H", "2d", "1/3", "2/3", 0.7414], ["Te", "1a", 0, 0, 0], ["Se", "1b", 0, 0, 0.5]], "relaxed_in": "r²SCAN", "starting_structure": "a calculated one from the Alexandria database"}, "values": {"electron_mass_mₑ": 0.51, "electron_density_of_states_mass_mₑ": 0.78, "effective_density_of_conduction_states_at_300_K_per_cm3": 1.7e+19, "conduction_bottom_at": "Γ", "distance_to_the_next_conduction_band_eV": 0.0, "hole_mass_mₑ": 0.87, "hole_masses_by_direction_mₑ": {"in the ab plane": 0.64, "along c": 3.1}, "hole_density_of_states_mass_mₑ": 1.5, "effective_density_of_valence_states_at_300_K_per_cm3": 4.8e+19, "valence_top_at": "Γ", "distance_to_the_next_valence_band_eV": 0.0}, "ground_state": {"method": "r²SCAN", "program": "dft", "energy_above_hull_meV_per_atom": 39, "magnetic_order": "none"}, "notes_on_the_results": {"notes": ["Two bands meet at the conduction bottom, to within 5 meV.", "Two bands meet at the valence top, to within 5 meV."]}, "run_times": {"this_property": ["r²SCAN single point with band energies, 6 runs (6 atoms, 108 k-points): from 4 s (bands at 49 k-points) to 12 s (bands at 320 k-points) on 4 vCPUs (Intel Xeon), summing to 55 s.", "BoltzTraP2, band interpolation and Boltzmann transport (6 atoms, 6 bands, 534 irreducible k-points): 41 s on 4 vCPUs (AMD EPYC).", "Together these used 6.4 vCPU-minutes."]}}